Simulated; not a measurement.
{"formula": "Ni6RhPt3", "space_group": "P2_1/m", "property": "plasma frequency and Fermi velocity", "method": {"name": "r²SCAN", "program": "The DFT code and BoltzTraP2 26.3.1", "known_error": "In our tests on 28 metals, its plasma frequencies missed the measured ones by 13% in the median and were mostly too high, most of all in the magnets Fe and FeSn, at 1.7 and 2.6 times the measured."}, "notes": ["The sums over the Fermi surface are at 300 K, without spin–orbit coupling. The plasma frequency is Drude's, unscreened. All electrons are taken to have one mean free path λ, which isn't calculated. Correlations that make electrons heavier are left out.", "These are the figures of the magnetic order that is given, and can change much with that order.", "The remaining notes are on the crystal's structure and ground state.", "The magnetic orders were compared without spin–orbit coupling, which is strong on Rh, and can change which is lowest.", "r²SCAN can give a metal moments that are too large, or that the real one lacks, and can choose the wrong order."], "caution": "Some of these results are doubtful; see the notes after them.", "values": {"plasma_frequency_eV": 4.6, "rms_fermi_velocity_1e5_m_per_s": 3.13, "resistivity_times_mean_free_path_1e-16_ohm_m2": 10.5, "lowest_plasma_frequency_eV": 4.53, "highest_plasma_frequency_eV": 4.72, "resistivity_times_mean_free_path_along_best_axis_1e-16_ohm_m2": 10.1, "resistivity_times_mean_free_path_along_worst_axis_1e-16_ohm_m2": 11.1, "spin_polarisation_of_current_percent": 62}, "structure": {"cell": {"a": 6.946, "b": 4.234, "c": 9.142, "beta": 111.16}, "sites": [["Ni", "2e", -0.0018, 0.25, 0.3245], ["Ni", "2e", 0.1904, 0.25, 0.1317], ["Ni", "2e", 0.3869, 0.25, 0.9284], ["Ni", "2e", 0.6007, 0.25, 0.728], ["Ni", "2e", 0.7922, 0.25, 0.5339], ["Ni", "2e", 0.9896, 0.25, 0.8277], ["Rh", "2e", 0.3888, 0.25, 0.4272], ["Pt", "2e", 0.1817, 0.25, 0.6275], ["Pt", "2e", 0.5851, 0.25, 0.225], ["Pt", "2e", 0.8002, 0.25, 0.0248]], "relaxed_in": "r²SCAN", "starting_structure": "a calculated one from the Alexandria database"}, "ground_state": {"method": "r²SCAN", "program": "dft", "energy_above_hull_meV_per_atom": 46, "magnetic_order": "ferromagnetic"}, "notes_on_the_results": {"notes": ["The plasma frequency is 4.72 eV at 10° from c, 4.55 at 10° from the normal to the bc plane and 4.53 along b, with a root mean square of 4.60.", "The resistivity times λ is 10.1 × 10⁻¹⁶ Ω m² at 5° from c, 10.2 along b and 11.1 at 5° from the normal to the bc plane, with a harmonic mean of 10.5.", "The mean plasma frequency is 4.14 eV for the majority spin and 2.01 eV for the minority spin, which add in squares. In these sums the two spins have 0.15 and 0.89 states per eV and atom, with root-mean-square velocities of 7.31 and 1.48 × 10⁵ m/s. With one relaxation time, the current's spin polarisation is 62%, in favour of the majority spin.", "A check of the slopes at some points suggests that the interpolation makes the plasma frequency about 3% too low."]}, "run_times": {"this_property": ["r²SCAN single point with band energies, 110 runs (20 atoms, 360 k-points, spin-polarised): from 1.7 min to 7.6 min (both of those: bands at 206 k-points) on 16 vCPUs, summing to 6.0 h.", "BoltzTraP2, band interpolation and Boltzmann transport, 4 runs (20 atoms): from 14 s (32 bands, 95 irreducible k-points) to 47 s (36 bands, 1,661 irreducible k-points) on 4 vCPUs (AMD EPYC), summing to 1.7 min.", "BoltzTraP2, band interpolation and Boltzmann transport, 2 runs (20 atoms, 36 bands): 81 s (4,740 irreducible k-points) and 9.1 min (12,782 irreducible k-points) on 32 vCPUs (Intel Xeon).", "Together these used 102 vCPU-hours."]}}